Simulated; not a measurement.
{"formula": "CrNi5Pd2", "space_group": "I4/mmm", "property": "electric field gradients and quadrupole couplings", "method": {"name": "r²SCAN", "program": "our DFT code", "known_error": "In our tests on 74 crystals, none a known magnet or with a U, 83 quadrupole couplings lay typically 10% from the measured ones, but small ones can be far off, and in four salts with nearly degenerate d orbitals Fe's Mössbauer splittings were mostly 1.6 to 3 times too large."}, "notes": ["The gradients are for atoms at rest. Vzz is the tensor's principal value of largest size. A coupling is the size of eQVzz/h, for the isotope's tabulated quadrupole moment Q (Stone, IAEA, INDC(NDS)-0833, 2021). A site's number counts its element's sites in the structure's order.", "The gradient at Pd is what is left of large parts that cancel. In our repeats of gradients over 0.3 × 10²¹ V/m² that passed our other checks, our DFT code's and VASP's sizes differed by over a quarter at 3 of 36 sites of Pd and 12 of 55 of Pt.", "The gradients are those of the magnetic state, whose order, uneven filling of the orbitals or slight distortion can give a site a gradient or an asymmetry that the structure's symmetry forbids. Where it makes a site's atoms differ, the largest is given. An NQR line leaves out the hyperfine field of that order, which would split it.", "The remaining notes are on the crystal's structure and ground state.", "r²SCAN puts the magnetic metals Cr, Fe and Co too low in energy beside many of their compounds, so one that has been made can seem unstable, most of all where that element is among its competing phases.", "r²SCAN can give a metal moments that are too large, or that the real one lacks, and can choose the wrong order."], "caution": "Some of these results are doubtful; see the notes after them.", "values": {"sites": {"Cr": {"Vzz_1e21_V_per_m2": 2.03, "asymmetry": 0.0, "Vzz_axis": "along c", "isotope": "53Cr", "quadrupole_coupling_size_MHz": 7.37, "highest_NQR_line_MHz": 3.68}, "Ni1": {"Vzz_1e21_V_per_m2": 0.59, "asymmetry": 0.0, "isotope": "61Ni", "quadrupole_coupling_size_MHz": 2.33, "highest_NQR_line_MHz": 1.17}, "Ni2": {"Vzz_1e21_V_per_m2": -0.71, "asymmetry": 0.73, "isotope": "61Ni", "quadrupole_coupling_size_MHz": 2.8, "highest_NQR_line_MHz": 1.52}, "Pd": {"Vzz_1e21_V_per_m2": 0.56, "asymmetry": 0.0, "isotope": "105Pd", "quadrupole_coupling_size_MHz": 8.99, "highest_NQR_line_MHz": 2.7}}}, "structure": {"cell": {"a": 3.65, "c": 14.362}, "sites": [["Cr", "2a", 0, 0, 0], ["Ni", "2b", 0, 0, 0.5], ["Ni", "8g", 0, 0.5, 0.1173], ["Pd", "4e", 0, 0, 0.2525]], "relaxed_in": "r²SCAN", "starting_structure": "a calculated one from the Alexandria database"}, "ground_state": {"method": "r²SCAN", "program": "our DFT code", "energy_above_hull_meV_per_atom": 114, "magnetic_order": "ferromagnetic", "kind_of_order_is_decided_in_this_method": false}, "notes_on_the_results": {"notes": ["By Löwdin's projections, Cr's d orbitals hold 5.14 electrons, and dxy + dx²−y² − (dxz + dyz)/2 − dz² is +0.10, with z along the axis of Vzz. These counts move charge from anions to cations, so they compare only between sites with like neighbours, and to about 0.03 electron. A positive imbalance makes Vzz more positive, but uneven p orbitals, which aren't counted, often outweigh it.", "The gradient at Ni1 and Ni2 is less sure than the known error says. In our repeats of gradients over 0.3 × 10²¹ V/m² that passed our other checks, our DFT code's and VASP's sizes differed by over a quarter at 17 of 48 sites of Ni and 12 of 44 of Ir, against 4% of all others.", "At Ni1, Ni2 and Pd, a coarser mesh of k-points may change the gradient by up to a quarter, or by 0.04 × 10²¹ V/m² where it is small.", "The remaining notes are on the crystal's structure and ground state.", "The magnetic order is undecided, since the lowest states are too close to rank with confidence."]}, "run_times": {"this_property": ["Our DFT code, r²SCAN single point with electric field gradients, 2 runs (8 atoms, spin-polarised): 44 s (1,944 k-points) and 84 s (4,096 k-points) on 16 vCPUs (AMD EPYC).", "Our DFT code, r²SCAN single point (8 atoms, 1,024 k-points, spin-polarised): 2.0 min on 4 vCPUs (AMD EPYC).", "Together these used 42 vCPU-minutes."]}}